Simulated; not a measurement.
{"formula": "CuCoIrO6", "space_group": "P-1", "property": "relaxed structure and formation energy", "method": {"name": "r²SCAN+U (U = 3 eV on Cu and 2.3 eV on Co)", "program": "our DFT code", "known_error": "On oxides, oxysalts and halides of mono- and divalent Cu in our tests, each left out of the fit of its elements' energies, it missed measured formation enthalpies by 0.02 eV per atom on average. Its competing phases and elements may have used any of our builds. Put on one zero, their energies agreed within 0.13 meV per atom in nine of ten, but about one magnetic run in fifty ended in another state."}, "notes": ["A learned potential took the relaxation's first steps, and DFT finished it. No distortion of lower symmetry was looked for, except any that an order of spins or orbitals brings, so the crystal may be unstable against one.", "The values with spin–orbit coupling rest on a further run, with no atom moved and the spins started along c. All the others leave it out. In our tests on six compounds, our DFT code and VASP differed by 0.01 eV per atom on average in the coupling's effect on the formation energy.", "The hull is built from a list of measured and predicted phases of these elements, in the same method. Most of those were relaxed by a learned potential and then loosely by DFT, which in a few left the potential's cell as it was.", "The energies of the metals with a U, and of O₂, F₂ and Cl₂, each have a shift that is fitted to measured formation enthalpies.", "The states at the Fermi level are averaged over about 0.1 eV.", "A label such as Cu1 counts that element's sites, in the structure's order.", "The formation energy is relative to Cu's fitted energy, Co's fitted energy, fcc Ir and O₂'s fitted energy.", "Our list of phases has no other structure of this formula, so none was compared.", "The magnetic orders were compared without spin–orbit coupling, which is strong on Ir, and can change which is lowest.", "r²SCAN+U can choose the wrong magnetic order, or give one to a crystal that really has none.", "With a U, an order of the d orbitals can distort a crystal far more than it really does."], "caution": "Some of these results are doubtful; see the notes after them.", "values": {"formation_energy_eV_per_atom": -0.765, "energy_above_hull_meV_per_atom": 120, "band_gap_eV": 0.0, "states_at_fermi_level_per_eV_per_atom": 0.45, "unenhanced_sommerfeld_coefficient_mJ_per_K2_per_mol_of_atoms": 1.06, "density_g_per_cm3": 7.53, "volume_Å3_per_atom": 10.06, "magnetic_order": "antiferromagnetic", "kind_of_order_is_decided_in_this_method": true, "net_moment_μB_per_formula_unit": 0.0, "formation_energy_with_spin_orbit_eV_per_atom": -0.777, "band_gap_with_spin_orbit_eV": 0.0, "states_at_fermi_level_with_spin_orbit_per_eV_per_atom": 0.44, "dimensions_of_bonding": 3, "is_polar": false, "nearest_neighbours_Å": {"Co–O": 1.87, "Ir–O": 1.87, "Cu–O": 1.96}, "neighbours": {"Cu1": "6 O (2 at 1.96, 2 at 2.04 and 2 at 2.27 Å) [CuO₆ octahedron, uneven bonds, angles 86 to 94°]", "Cu2": "6 O (2 at 1.96, 2 at 2.03 and 2 at 2.29 Å) [CuO₆ octahedron, uneven bonds, angles 85 to 95°]", "Co": "6 O (2 at 1.87, 3 at 1.88 and 1 at 1.89 Å) [CoO₆ octahedron, angles 83 to 95°]", "Ir": "6 O at 1.87 to 1.94 Å [IrO₆ octahedron, angles 81 to 95°]", "O1, O2, O3 and O4": "1 Co at 1.88 to 1.89 Å, 1 Ir at 1.89 to 1.94 Å and 1 Cu at 1.96 to 2.04 Å", "O5 and O6": "1 Ir at 1.87 to 1.88 Å, 1 Co at 1.87 Å (Ir–O–Co 97°) and 1 Cu at 2.27 to 2.29 Å"}, "shortest_distances_of_other_pairs_Å": {"Co–Ir": 2.81, "Cu–Co": 3.47, "Cu–Ir": 3.47}, "lowest_mixture_of_other_formulas": [{"formula": "CoIrO4", "space_group": "I4_1md", "share_of_atoms": 0.667, "formation_energy_eV_per_atom": -1.057, "structure_is_from": "Alexandria"}, {"formula": "CuO", "space_group": "C2/c", "share_of_atoms": 0.222, "formation_energy_eV_per_atom": -0.813, "structure_is_from": "the Materials Project"}, {"formula": "O2", "share_of_atoms": 0.111}], "energy_above_that_mixture_meV_per_atom": 120}, "structure": {"cell": {"a": 4.853, "b": 4.877, "c": 8.659, "alpha": 92.13, "beta": 92.17, "gamma": 117.65}, "sites": [["Cu", "1a", 0, 0, 0], ["Cu", "1b", 0, 0, 0.5], ["Co", "2i", 0.3289, 0.6783, 0.2501], ["Ir", "2i", 0.3356, 0.6613, 0.7504], ["O", "2i", 0.0083, 0.6488, 0.8672], ["O", "2i", 0.011, 0.6671, 0.3717], ["O", "2i", 0.3368, 0.9924, 0.1282], ["O", "2i", 0.349, 0.9892, 0.6321], ["O", "2i", 0.3703, 0.383, 0.367], ["O", "2i", 0.3784, 0.3657, 0.8679]], "relaxed_in": "r²SCAN+U (U = 3 eV on Cu and 2.3 eV on Co)", "before_relaxation": {"source": "a calculated one from the Alexandria database", "space_group": "P-31c", "cell": {"a": 4.946, "c": 8.644}, "sites": [["Cu", "2b", 0, 0, 0], ["Co", "2c", "1/3", "2/3", 0.25], ["Ir", "2d", "2/3", "1/3", 0.25], ["O", "12i", 0.005, 0.3594, 0.1282]]}}, "notes_on_the_results": {"notes": ["The crystal's structure is within 0.1 Å of space group C2/c.", "The crystal's relaxation began in space group P-31c with 18 atoms in the primitive cell, and didn't keep that symmetry.", "Through its 6 O, each Cu shares corners with 6 Co and 6 Ir. Through its 6 O, Co shares edges with 3 Ir, and corners with 6 Cu. Through its 6 O, Ir shares edges with 3 Co, and corners with 6 Cu.", "Occupations of the d shells' natural orbitals, out of 1 for each spin, with U = 2.3 eV on Co and 3 eV on Cu: Cu1, majority 1.00, 0.99 × 2, 0.98, 0.97 and minority 0.99 × 3, 0.95, 0.37; Cu2, majority 0.99 × 3, 0.98, 0.97 and minority 0.99 × 3, 0.95, 0.36; Co, majority 0.99, 0.98 × 2, 0.36, 0.35 and minority 0.96, 0.95, 0.94, 0.37, 0.34.", "The electrons with a U may settle in several states, and this is the lowest that a search found in this cell. The orbitals with a U have less symmetry than the starting structure, and the atoms were free to follow.", "The crystal comes out as a metal with its U, which suits insulators: a U favours moments, and an order of charges or orbitals that would open a gap can be missed."]}, "run_times": {"relaxation_and_ground_state": ["The learned potential PET-OMat, first guess at the structure, which DFT may not use (18 atoms): 7 s on 4 vCPUs (AMD EPYC).", "Our DFT code, r²SCAN+U single point, 2 runs (18 atoms, spin-polarised): 57 s (75 k-points) and 3.5 min (48 k-points) on 4 vCPUs (Intel Xeon).", "Our DFT code, r²SCAN+U single point, 7 runs (spin-polarised, light settings): from 6.3 min (18 atoms, 168 k-points) to 13 min (36 atoms, 84 k-points) on 16 vCPUs, summing to 70 min.", "Our DFT code, r²SCAN+U search for the lowest filling of the orbitals, 3 runs (18 atoms, 18 k-points, spin-polarised, light settings): 6.1 to 8.6 min each on 4 vCPUs (Intel Xeon), summing to 22 min.", "Our DFT code, r²SCAN+U search for the lowest filling of the orbitals (36 atoms, 12 k-points, spin-polarised, light settings): 39 s on 16 vCPUs (AMD EPYC).", "Our DFT code, r²SCAN+U single point, 10 runs (18 atoms): from 24 s (168 k-points, light settings) to 3.5 min (75 k-points, spin-polarised) on 4 vCPUs (Intel Xeon), summing to 15 min.", "Our DFT code, r²SCAN+U single point, 28 runs (spin-polarised): from 20 s (18 atoms, 168 k-points, light settings) to 6.9 min (36 atoms, 90 k-points, light settings) on 16 vCPUs, summing to 53 min.", "Our DFT code, r²SCAN+U relaxation, 18 runs (spin-polarised): from 29 s (36 atoms, 108 k-points, 2 steps) to 17 min (36 atoms, 112 k-points, 8 steps) on 16 vCPUs, summing to 62 min.", "Our DFT code, r²SCAN+U single point with band energies, 2 runs (36 atoms, 250 k-points, bands at 185 k-points, spin-polarised): 9.3 min each on 16 vCPUs (Intel Xeon).", "Our DFT code, r²SCAN+U single point with density of states (36 atoms, 54 k-points, 432-point k-mesh for the density of states, spin-polarised): 4.9 min on 16 vCPUs (Intel Xeon).", "Our DFT code, r²SCAN+U+SOC single point with density of states (36 atoms, 54 k-points, 432-point k-mesh for the density of states): 18 min on 16 vCPUs (Intel Xeon).", "Together these used 64 vCPU-hours."]}}